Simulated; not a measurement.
{"formula": "SiAs2", "space_group": "Pa-3", "property": "relaxed structure and ground state", "method": {"name": "SCAN", "program": "VASP 6.6.1", "in_general": "The crystal is relaxed with density functional theory in VASP, a plane-wave PAW code, using SCAN, a meta-GGA functional, with spin. DFT starts from a learned potential's guess (PET-MAD or PET-OMat) where that lies near the starting structure, and from the starting structure too where the guess goes far. A few collinear magnetic orders are tried wherever a moment survives, and the relaxation keeps the starting symmetry unless such an order lowers it. All this is at 0 K, for perfectly ordered crystals, without zero-point energy, spin–orbit coupling, a Hubbard U or long-range dispersion forces. VASP gives the energies, forces and stresses, and our own optimiser moves the atoms and the cell, with the stress corrected for the finite cutoff."}, "structure": {"cell": {"a": 6.028}, "sites": [["Si", "4a", 0, 0, 0], ["As", "8c", 0.3849, 0.3849, 0.3849]], "relaxed_in": "SCAN", "starting_structure": "a calculated one from the Materials Project", "before_relaxation": {"space_group": "Pa-3", "cell": {"a": 6.104}, "sites": [["Si", "4a", 0, 0, 0], ["As", "8c", 0.3843, 0.3843, 0.3843]]}}, "values": {"volume_Å3_per_atom": 18.25, "density_g_per_cm3": 5.4, "formation_energy_eV_per_atom": 0.031, "band_gap_eV": 0.0, "magnetic_order": "none"}, "notes_on_the_results": {"notes": ["Relaxed SiAs₂: space group Pa-3, 12 atoms in the primitive cell, 18.25 Å³ per atom, 5.40 g/cm³", "Neighbours: Si has 6 As at 2.52 Å [SiAs₆ octahedron, angles 86 to 94°]. As has 1 As at 2.40 Å and 3 Si at 2.52 Å.", "Formation energy: 0.031 eV per atom, from Si (space group Fd-3m) and grey As (space group R-3m).", "Magnetism: no moments survive from a start with parallel spins.", "Band gap (SCAN): none, so it is a metal. Its electrons could fill whole bands, but these overlap the next by at least 0.72 eV. The density of states at the Fermi level, averaged over about 0.1 eV, is 0.14 per eV per atom."]}, "run_times": {"this_calculation": ["VASP, SCAN single point, 2 runs (12 atoms): 92 s (3×3×3 k-mesh, spin-polarised, light settings) and 3.2 min (250 k-points) on 4 vCPUs (AMD EPYC).", "The learned potential PET-OMat, finite-difference Hessian to precondition DFT's relaxation (12 atoms): 11 s on 4 vCPUs (Intel Xeon).", "VASP, SCAN relaxation (12 atoms, 5×5×5 k-mesh, 3 steps): 2.6 min on 16 vCPUs (AMD EPYC).", "VASP, SCAN single point with band energies (12 atoms, 250 k-points, bands at 48 k-points): 2.8 min on 16 vCPUs (AMD EPYC).", "Together these used 1.8 vCPU-hours."]}}